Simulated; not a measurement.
{"formula": "NaNbS6", "space_group": "Cc", "property": "Bader charges", "method": {"name": "r²SCAN, with Bader's analysis of the density", "program": "our DFT code", "known_error": "In our tests on over 100 crystals, our DFT code's and VASP's mean charges of an element differed by 0.01 e in the median, and by about 0.3 e at most, in perchlorates, where our DFT code's match a calculation with all the electrons."}, "notes": ["A Bader charge is not an oxidation state: in a salt it's usually smaller, and in an alloy it also counts how the atoms share the space.", "Our own script averages the atoms' charges, and gives any maximum of the density on a bond between two like atoms of a non-metal or metalloid to those atoms.", "The remaining notes are on the crystal's structure and ground state.", "The gap in r²SCAN is typically 20 to 30% too narrow, by our tests."], "structure": {"cell": {"a": 7.547, "b": 12.801, "c": 7.237, "beta": 97.36}, "sites": [["Na", "4a", 0, 0.1685, 0], ["Nb", "4a", 0.0086, 0.4862, 0.2526], ["S", "4a", 0.1035, 0.3618, 0.517], ["S", "4a", 0.1598, 0.3907, 0.0101], ["S", "4a", 0.2576, 0.0268, 0.4687], ["S", "4a", 0.3117, 0.1402, 0.2825], ["S", "4a", 0.3347, 0.4707, 0.1999], ["S", "4a", 0.401, 0.1943, 0.826]], "relaxed_in": "r²SCAN", "starting_structure": "a calculated one from the Materials Cloud three-dimensional crystals database, as copied in the data set Massive Atomic Diversity"}, "values": {"mean_charges_e": {"Na": 0.88, "Nb": 1.9, "S": -0.46}, "mean_basin_volumes_Å3": {"Na": 10.2, "Nb": 11.6, "S": 25.2}}, "ground_state": {"method": "r²SCAN", "program": "our DFT code", "energy_above_hull_meV_per_atom": 0, "magnetic_order": "none"}, "run_times": {"this_property": ["Our DFT code, r²SCAN single point with Bader charges (16 atoms, 5×5×5 k-mesh): 12 s on 16 vCPUs (AMD EPYC)."]}}